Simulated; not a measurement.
{"formula": "Li2PbTiO4", "space_group": "Pmn2_1", "property": "orbital make-up of the electronic states", "method": {"name": "r²SCAN, with Löwdin's projections of the states", "program": "our DFT code", "known_error": "In our tests on 61 crystals, our DFT code and VASP agreed within 0.05 eV on a centre and 1 point on a share nine times in ten, but another choice of orbitals often changes a share by 10 to 60% of itself, and typically moves a centre by 0.1 eV, or by 0.3 for an early metal's d and 0.7 for a metal's p."}, "notes": ["Our DFT code projects the states on free atoms' orbitals, made orthogonal by Löwdin's method, and our own script averages over energy, so counts and shares are approximate.", "A shell's centre is the mean energy of the middle 80% of its filled states, over all its element's atoms, and its marks are the means around their 10% and 90% points. Its count includes its share of the bonds, so a formally empty shell has one too.", "What a shell has below the lowest energy that is counted, as in the 2s bands of N, O and F, is left out, so its count can be short.", "Energies are from the valence-band top, and states are counted down to −12 eV, or −17 for Pb 6s. A shell may have gaps between its marks, so its centre is a mean and needn't be a level. Weight in a distant band can pull a mark far out, and the centre too.", "The shares of the highest filled and the lowest empty state are means over any states that are degenerate with them. Those within 0.3 eV can differ, since a flatter band nearby can outweigh that state.", "The rest of the states lies in shells that aren't named, such as most elements' outer s, or in no orbital, as between the atoms. Most metals' empty p shells aren't projected on, so their neighbours' counts and shares take in part of that weight.", "These states are calculated without spin–orbit coupling, which would split Pb 6p.", "The remaining notes are on the crystal's structure and ground state.", "In a wide-gap oxide of Ti, V, Nb, Ta, Mo or W, the gap in r²SCAN is typically 0 to 15% below the measured edge of absorption, by our tests.", "With spin–orbit coupling a gap in r²SCAN is usually too narrow, so it needn't be nearer the real one than the gap without."], "structure": {"cell": {"a": 7.569, "b": 5.123, "c": 5.365}, "sites": [["Li", "4b", 0.2452, 0.1805, 0], ["Pb", "2a", 0, 0.2538, 0.4603], ["Ti", "2a", 0, 0.7112, 0.0085], ["O", "2a", 0, 0.3523, 0.033], ["O", "2a", 0, 0.8089, 0.3369], ["O", "4b", 0.1956, 0.8335, 0.8527]], "relaxed_in": "r²SCAN", "starting_structure": "a calculated one from the Alexandria database"}, "values": {"filled_shells": {"Pb 6s": {"electrons_per_atom": 1.7, "centre_eV": -5.49, "lower_mark_eV": -7.2, "upper_mark_eV": -0.3}, "Pb 6p": {"electrons_per_atom": 1.0, "centre_eV": -2.93, "lower_mark_eV": -3.7, "upper_mark_eV": -0.8}, "Ti 3d": {"electrons_per_atom": 2.1, "centre_eV": -2.8, "lower_mark_eV": -3.8, "upper_mark_eV": -1.6}, "O 2p": {"electrons_per_atom": 5.0, "centre_eV": -2.23, "lower_mark_eV": -3.7, "upper_mark_eV": -1.0}}, "shares_within_0.3_eV_of_the_valence_band_top_percent": {"O 2p": 66, "Pb 6s": 20, "Pb 6p": 7, "Ti 3d": 4, "the rest": 3}, "shares_within_0.3_eV_of_the_conduction_band_bottom_percent": {"Pb 6p": 44, "Ti 3d": 30, "O 2p": 7, "Pb 6s": 1, "the rest": 18}, "shares_of_the_highest_filled_state_percent": {"O 2p": 63, "Pb 6s": 22, "Pb 6p": 8, "Ti 3d": 5, "the rest": 2}, "shares_of_the_lowest_empty_state_percent": {"Pb 6p": 49, "Ti 3d": 21, "O 2p": 6, "Pb 6s": 1, "the rest": 23}}, "ground_state": {"method": "r²SCAN", "program": "our DFT code", "energy_above_hull_meV_per_atom": 79, "magnetic_order": "none"}, "run_times": {"this_property": ["Our DFT code, r²SCAN single point with density of states (16 atoms, 100 k-points, 968-point k-mesh for the density of states): 48 s on 16 vCPUs (Intel Xeon)."]}}